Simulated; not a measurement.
{"material": "amorphous Sb₂₅Ga₁₆Te₅₃Se₆", "family": "selector and phase-change alloys", "design": {"base": "Te", "second": "Se", "second_percent": 6, "third": "Ga", "third_percent": 16, "fourth": "Sb", "fourth_percent": 25}, "nominal_atomic_percent": {"Ga": 16.0, "Sb": 25.0, "Se": 6.0, "Te": 53.0}, "method": "One cell of this glass, which learned potentials quenched from the melt and DFT then relaxed. One cell's values scatter about the glass's. The melts were cooled under a load, which was chosen to bring six trial glasses near their measured densities. So fast a quench leaves more disorder than a real glass has, and the composition may really crystallise or unmix. VASP then calculated the cells in r²SCAN+rVV10 at one k-point, without spin. A cell counts as relaxed if no force is over 0.15 eV/Å. A learned potential proposes how the ions follow a strain or a field, and directions in which it slides are pinned. That can leave one cell's modulus a fifth too high. The moduli are Voigt's averages, an upper bound. Neighbours are counted within 0.4 Å of the sum of their covalent radii but not across four-membered rings, and their means are over the atoms. The mean bond length averages each kind of bond's median. The formation energy is from the elements' crystals and molecules, whose runs had their own cutoff and k-meshes, with no correction. The electrons' responses are plain r²SCAN's. The spectrum is of independent electrons on a finer mesh, with the empty bands raised by HSE06's shift. Tauc's line is fitted where α is 100,000 to 400,000 per cm. The index is at 1550 nm, from that spectrum alone. The index leaves out the defects' absorption, below the Tauc gap or under 0.25 eV in r²SCAN. A nearly gapless cell's index can be a fifth from the others'.", "check_against_measurements": {"summary": "Against measurements on chalcogenide films and glasses, this method's mean error, and its root-mean-square error in a change, were: density 3% low and 4% (32 cases, and 1 with no value); Young's modulus 14% low and 20% (32 cases); index 7% high and 11% (18 cases); dielectric constant κ 4% high and 24% (8 cases, and 2 with no value); Tauc gap 22% low and 29% (27 cases). Over amorphous materials of all sorts, they were 1% high and 2% for 50 bond lengths, and 1% high and 13% for 53 coordination numbers. Between like materials the Tauc gap did no better than predicting no change. There were too few cases to judge dielectric constant κ. No formation energy or thermal conductivity was compared.", "properties": {"density": {"bar": "met", "least_change_taken_as_resolved": "10%"}, "Young's modulus": {"bar": "missed, with an error in a change of 20%, against a bar of 13% and 44% for predicting no change", "least_change_taken_as_resolved": "22%"}, "refractive index": {"bar": "missed, with an error in a change of 11%, against a bar of 3.5% and 22% for predicting no change", "least_change_taken_as_resolved": "13%"}, "mean bond length": {"bar": "missed, with an error in a change of 2.7% among films, against a bar of 2% and 22% for predicting no change", "least_change_taken_as_resolved": "4%"}, "mean coordination number": {"bar": "missed, with an error in a change of 13% (15% among films), against a bar of 10% and 69% for predicting no change", "least_change_taken_as_resolved": "17%"}}, "failed": {"Tauc gap, between like materials": "an error in a change of 29%, against a bar of 9% and 24% for predicting no change"}}, "atoms_in_the_cell": {"Ga": 16, "Sb": 24, "Se": 6, "Te": 52}, "density_g_per_cm3": 5.623, "youngs_modulus_gpa": 24.688, "mean_coordination": 2.816, "mean_bond_length_angstrom": 2.762, "formation_energy_ev_per_atom": -0.136, "refractive_index": 4.394, "tauc_gap_ev": 0.74, "bulk_modulus_gpa": 19.204, "shear_modulus_gpa": 9.601, "hse06_gap_between_levels_at_gamma_ev": 0.609, "failures": ["It gave no response to a field. Its Born charges missed their sum rule by over 0.1 e an atom, as a stalled run's can, and it is left out."], "structure_from_the_learned_potential": {"cubic_cell_side_angstrom": 14.689, "positions_angstrom": {"Ga": [[5.879, 9.768, 13.616], [13.142, 8.844, 13.176], [13.631, 9.164, 9.095], [4.329, 4.644, 1.793], [2.27, 0.728, 4.394], [5.017, 9.918, 5.338], [1.438, 6.309, 14.287], [10.46, 3.319, 11.748], [5.17, 8.48, 10.136], [2.153, 9.167, 11.664], [12.895, 5.807, 6.635], [9.88, 6.585, 4.112], [11.742, 0.649, 10.438], [9.112, 14.236, 3.06], [1.494, 4.585, 5.16], [10.267, 1.64, 0.313]], "Sb": [[3.837, 12.666, 10.728], [7.989, 3.049, 3.925], [13.476, 13.256, 2.533], [6.858, 13.939, 6.223], [6.417, 4.896, 10.522], [9.902, 8.154, 11.706], [4.703, 0.647, 1.651], [6.72, 12.884, 10.52], [9.297, 3.162, 7.873], [5.222, 3.344, 6.975], [2.569, 7.847, 3.405], [1.435, 14.039, 14.006], [10.208, 12.194, 9.914], [1.216, 1.369, 9.801], [12.722, 9.303, 5.425], [8.654, 8.94, 1.041], [12.916, 14.538, 5.216], [9.146, 10.496, 3.815], [7.587, 4.847, 6.266], [12.408, 5.851, 0.274], [1.702, 11.239, 5.702], [14.027, 1.359, 13.532], [4.893, 1.771, 11.508], [13.148, 2.593, 4.37]], "Se": [[1.067, 2.701, 3.649], [3.524, 6.656, 0.71], [8.244, 1.163, 1.502], [3.308, 2.691, 0.872], [3.195, 9.647, 9.555], [10.223, 3.852, 14.055]], "Te": [[0.009, 4.219, 0.313], [6.962, 4.73, 1.685], [14.239, 6.185, 4.391], [1.633, 6.569, 11.688], [7.986, 11.896, 8.047], [10.794, 12.57, 1.786], [3.579, 0.102, 8.833], [2.255, 2.7, 12.068], [3.328, 10.268, 13.736], [14.399, 8.084, 0.637], [6.508, 3.357, 13.092], [7.038, 12.695, 3.691], [6.718, 7.226, 8.52], [2.829, 8.55, 6.228], [7.122, 7.427, 13.84], [10.938, 11.467, 5.78], [14.539, 10.539, 3.552], [12.818, 2.997, 10.637], [4.671, 12.07, 6.805], [9.366, 5.065, 10.134], [9.168, 1.027, 11.206], [7.039, 10.157, 11.252], [4.692, 6.647, 12.028], [3.897, 5.381, 8.371], [12.684, 1.288, 1.339], [9.705, 0.707, 5.33], [10.438, 4.225, 3.186], [1.535, 3.928, 7.702], [7.542, 9.067, 5.757], [6.937, 1.847, 8.762], [10.896, 9.48, 9.221], [14.36, 11.259, 7.682], [5.021, 14.047, 13.018], [14.635, 11.831, 0.077], [12.393, 6.511, 12.11], [11.805, 13.883, 8.344], [11.378, 8.456, 3.002], [4.879, 1.385, 4.421], [10.487, 6.839, 6.64], [0.895, 14.328, 6.296], [7.328, 11.342, 0.447], [4.457, 9.814, 2.801], [7.321, 7.164, 3.477], [3.907, 5.405, 4.348], [14.186, 6.713, 8.739], [0.623, 13.61, 11.168], [12.946, 3.189, 7.074], [12.521, 13.734, 12.418], [10.822, 10.063, 13.575], [14.407, 10.259, 11.427], [2.464, 13.725, 2.367], [9.848, 14.155, 13.539]]}}, "structure_relaxed_by_dft": {"cubic_cell_side_angstrom": 14.876, "positions_angstrom": {"Ga": [[5.991, 9.765, 13.85], [13.356, 8.94, 13.301], [13.846, 9.28, 9.253], [4.362, 4.781, 1.827], [2.285, 0.823, 4.402], [5.051, 10.035, 5.344], [1.48, 6.435, 14.431], [10.523, 3.249, 11.908], [5.347, 8.659, 10.275], [2.296, 9.37, 11.774], [13.08, 5.85, 6.72], [9.994, 6.659, 4.186], [11.791, 0.515, 10.613], [9.273, 14.521, 3.166], [1.499, 4.682, 5.219], [10.494, 1.717, 0.368]], "Sb": [[3.815, 12.76, 11.01], [8.067, 3.155, 3.983], [13.629, 13.684, 2.571], [6.915, 14.258, 6.297], [6.473, 4.802, 10.607], [10.125, 8.275, 11.794], [4.778, 0.78, 1.67], [6.683, 13.017, 10.66], [9.453, 3.707, 7.791], [5.293, 3.289, 7.117], [2.553, 7.957, 3.406], [1.448, 14.035, 14.208], [10.157, 12.26, 10.02], [1.348, 1.362, 9.946], [12.847, 9.587, 5.478], [8.885, 8.661, 0.986], [13.172, 14.825, 5.274], [9.134, 10.717, 3.943], [7.444, 5.009, 6.216], [12.646, 5.912, 0.301], [1.677, 11.374, 5.798], [14.228, 1.101, 13.609], [5.059, 1.666, 11.715], [13.337, 2.721, 4.415]], "Se": [[1.048, 2.815, 3.675], [3.543, 6.78, 0.712], [8.471, 1.276, 1.573], [3.342, 2.814, 0.939], [3.38, 9.879, 9.674], [10.405, 3.879, 14.213]], "Te": [[0.042, 4.298, 14.849], [7.015, 4.837, 1.716], [14.392, 6.298, 4.473], [1.887, 6.732, 11.776], [7.866, 12.031, 8.149], [10.963, 12.845, 1.918], [3.661, 14.827, 9.038], [2.429, 2.68, 12.209], [3.43, 10.358, 13.929], [14.587, 8.158, 0.605], [6.611, 3.367, 13.257], [7.156, 12.959, 3.768], [6.849, 7.27, 8.743], [2.815, 8.679, 6.249], [7.163, 7.362, 13.983], [10.955, 11.673, 5.855], [14.683, 10.743, 3.62], [12.82, 2.881, 10.717], [4.713, 12.231, 6.713], [9.392, 5.126, 10.408], [9.251, 0.929, 11.497], [7.16, 10.315, 11.484], [4.704, 6.776, 12.138], [3.956, 5.411, 8.424], [12.946, 1.439, 1.314], [9.646, 0.755, 5.525], [10.503, 4.331, 3.158], [1.617, 3.966, 7.761], [7.572, 9.198, 5.821], [7.223, 2.041, 8.849], [11.088, 9.622, 9.305], [14.396, 11.354, 7.7], [5.141, 14.187, 13.302], [14.856, 11.818, 0.042], [12.509, 6.587, 12.282], [11.757, 13.936, 8.49], [11.442, 8.586, 3.063], [4.909, 1.441, 4.482], [10.573, 6.719, 6.751], [0.939, 14.593, 6.324], [7.555, 11.101, 0.642], [4.519, 9.845, 2.802], [7.419, 7.244, 3.427], [3.909, 5.551, 4.378], [14.224, 6.782, 8.909], [0.565, 13.837, 11.299], [13.231, 3.225, 7.138], [12.608, 13.766, 12.622], [11.065, 10.135, 13.741], [14.69, 10.34, 11.548], [2.548, 14.023, 2.348], [10.05, 14.335, 13.88]]}}, "run_times": ["melt and quench on a learned NEP in LAMMPS, and an anneal on PET-MAD-S 1.6, 6 runs (98 to 102 atoms): 879 to 1,338 s each on 4 vCPUs (AMD EPYC).", "r²SCAN+rVV10 relaxation in VASP, 6 runs (98 to 102 atoms): 600 to 1,342 s each on 16 vCPUs (AMD EPYC, Intel Xeon).", "r²SCAN response to a field in VASP, 4 runs (98 to 102 atoms): 2,327 to 5,913 s each on 16 vCPUs (AMD EPYC, Intel Xeon).", "r²SCAN+rVV10 force constants in VASP, 2 runs (98 to 102 atoms): 559 to 747 s each on 16 vCPUs (AMD EPYC, Intel Xeon).", "r²SCAN+rVV10 elastic constants in VASP, 6 runs (98 to 102 atoms): 768 to 1,724 s each on 16 vCPUs (AMD EPYC).", "HSE06 levels in VASP, 4 runs (98 to 102 atoms): 187 to 284 s each on 16 vCPUs (AMD EPYC, Intel Xeon).", "r²SCAN optical spectrum in VASP, 4 runs (98 to 102 atoms): 361 to 578 s each on 16 vCPUs (AMD EPYC, Intel Xeon)."]}